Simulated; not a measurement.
{"formula": "Ta8CN7", "space_group": "Fm-3m", "property": "vacancy", "of": {"defect": "N vacancy", "charge": 0}, "method": {"name": "r²SCAN supercell, relaxed in a fixed cell", "program": "dft", "known_error": "In 25 pure metals the vacancy's energy was 0.3 eV from the measured one on average and up to 1.1 eV off; no alloy or metallic compound was checked, and of magnetic compounds only two oxides, whose O vacancies were 0.3 and 0.9 eV too high."}, "notes": ["An element's sites are numbered in the order in which the structure lists them.", "The values leave out spin–orbit coupling."], "structure": {"cell": {"a": 8.817}, "sites": [["Ta", "8c", 0.25, 0.25, 0.25], ["Ta", "24e", 0.2426, 0, 0], ["C", "4a", 0, 0, 0], ["N", "4b", 0.5, 0.5, 0.5], ["N", "24d", 0, 0.25, 0.25]], "relaxed_in": "r²SCAN", "starting_structure": "an ordered model of a disordered alloy, made by putting other elements into a structure from the Materials Project or the Crystallography Open Database and relaxing it with the learned potential PET-OMat"}, "values": {"formation_energy_with_its_atom_put_in_its_element_eV": null, "element_as": null, "change_of_net_moment_muB": null}, "ground_state": {"method": "r²SCAN", "program": "dft", "energy_above_hull_meV_per_atom": 325, "magnetic_order": "none"}, "notes_on_the_results": {"notes": ["Its energy isn't settled. The crystal itself has a lower form, into which the defect lets it relax. With the atom put back, the supercell of 96 atoms relaxes to 31 meV per atom under the crystal, or 3.01 eV in all. There N has moved furthest, by 0.25 Å, and to within 0.1 Å the space group is C2/m. The electrons or holes that it frees crowd the bands of so small a supercell, which can make its energy far too high. In a supercell of 96 atoms that repeats every 10.8 Å, the calculation gave −0.20 eV for the vacancy on N2, against N₂ molecules. The vacancy is set against the supercell relaxed without it, which lies 3.01 eV under the undistorted crystal. A lone vacancy's energy in this crystal may be very different, so nothing here counts as a value. A learned potential (PET-OMat) finds the crystal itself ready to distort, as DFT does, so DFT started from the undistorted crystal. Other minima weren't looked for, and one may be lower."]}, "run_times": {"this_property": ["The learned potential PET-OMat, relaxations of a supercell with a vacancy (95 atoms, 2 defect positions): 49 s on 16 vCPUs (AMD EPYC).", "r²SCAN relaxation in a fixed cell, 3 runs (3×3×3 k-mesh): from 81 s (96 atoms, 8 steps) to 2.8 min (95 atoms, 14 steps) on 16 vCPUs (AMD EPYC), summing to 6.4 min.", "r²SCAN single point, 7 runs: from 74 s (95 atoms, 3×3×3 k-mesh, spin-polarised) to 2.6 min (95 atoms, 135 k-points) on 16 vCPUs (AMD EPYC), summing to 13 min.", "r²SCAN single point, 2 runs (16 atoms): 15 s (162 k-points) and 52 s (810 k-points) on 4 vCPUs (AMD EPYC).", "Together these used 5.6 vCPU-hours.", "Its runs, timed or not, include those on the perfect crystal, but not any shared ones behind its element's energy."]}}